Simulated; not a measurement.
{"formula": "NaI", "space_group": "Fm-3m", "property": "the elastic constants, and the bulk, shear and Young's moduli", "method": {"name": "small strains, starting from the crystal as relaxed in vdW-DF3-opt2", "program": "VASP 6.6.1", "run_in": "vdW-DF3-opt2", "as_run": ["VASP strained the relaxed crystal, in vdW-DF3-opt2."], "in_general": "The cell is strained slightly along each independent direction, its atoms are relaxed, and the elastic constants are read from the stresses, in the ground state's own method and magnetic order. The moduli are Hill's means for a dense polycrystal at 0 K. They say how a perfect crystal gives at first, and nothing of when it yields or breaks. Our DFT code, VASP or ABINIT gives the forces and stresses, and our own scripts fit the constants to them. Outside our DFT code they also relax the atoms, and they correct VASP's stress for its cutoff."}, "notes": ["VASP strained the relaxed crystal, in vdW-DF3-opt2."], "structure": {"cell": {"a": 6.411}, "sites": [["Na", "4a", 0, 0, 0], ["I", "4b", 0.5, 0.5, 0.5]], "relaxed_in": "vdW-DF3-opt2", "starting_structure": "a measured one from the Crystallography Open Database"}, "values": {"bulk_modulus_in_GPa": 18, "shear_modulus_in_GPa": 10, "Young's_modulus_in_GPa": 26}, "notes_on_the_results": {"notes": ["Elastic constants in GPa (atoms relaxed under strains of about 1%): C₁₁ = 38.3, C₁₂ = 7.4, C₄₄ = 7.6.", "A polycrystal, by Hill's mean: bulk modulus 17.7 GPa, shear modulus 10.1 GPa, Young's modulus 25.5 GPa, Poisson's ratio 0.26."]}, "run_times": {"this_calculation": ["The learned potential PET-OMat, finite-difference Hessian to precondition DFT's relaxation, 2 runs (2 atoms): 1 s each on 4 vCPUs (AMD EPYC).", "VASP, vdW-DF3-opt2 relaxation in a fixed cell for the elastic constants, 2 runs (2 atoms, 7×7×7 k-mesh, 1 step): 14 to 35 s each on 16 vCPUs.", "Together these used 13 vCPU-minutes."]}}